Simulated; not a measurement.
{"material": "amorphous SiO₂/largely crystalline HfO₂ with an oxide layer of Ce", "family": "dipole layers between amorphous silica and largely crystalline hafnia", "design": {"dopant": "Ce", "codopant": null, "share": 50}, "added_cations_1e14_per_cm2": {"Ce": 7.26}, "method": "Learned potentials made this structure. NEP89 quenched the two films, and PET-MAD relaxed them, and then, with every mass set to 25 u, melted the middle of the stack at 5000 K, held it at 3200 K for 4.5 ps, cooled it to 1400 K in 9 ps and then to 100 K, and relaxed it. r²SCAN at 500 eV (PAW, Γ point, dipole correction) then relaxed it for up to 12 steps, towards 0.12 eV/Å. Atoms tagged 0 stayed where the potentials put them, and those tagged 2 moved as one body. The undoped stacks' and crystalline oxides' values were calculated beforehand in the DFT code, with the same PAW files. A threshold shift is the vacuum step of a blank, which is the same stack with a layer of HfO₂, less this stack's.", "check_against_measurements": "This method missed its check: for six elements, differences between mean shifts were 0.32 V off, where 0.25 was allowed and predicting no change gives 0.44. That supports a large change's direction, and not its size. The other quantities are unchecked. No measured shift was compared for Ce.", "limits": "There is no silicon channel, gate metal or fixed charge, and the layer was put at the interface by hand. The potentials have no explicit long-range electrostatics. PET-MAD's energies favour large dipoles more than r²SCAN's do, so it probably exaggerates differences between layers. The slab's free faces can set its gap. The melt's height is fixed by an assumed volume for each oxide, which the added thickness mostly repeats.", "note": "This is one small glass. Its step scatters from glass to glass by 0.6 to 1.2 V, depending on the layer, so only the mean of many is a prediction. A state's shares are as the DFT code divides it among the atoms, and another division would give other shares.", "zero_of_the_shifts": "The blank only adds HfO₂ to HfO₂, which should shift nothing, yet its vacuum step lies 0.26 ± 0.05 V from that of the stack with no layer, for an unknown cause. So the zero of these shifts is unsure by about that much, and those from the blank were mostly more negative than the measured ones.", "threshold_shift_of_all_cells_V": {"mean": -0.481, "standard_error": 0.057, "cells": 124, "mean_from_the_stack_with_no_layer": -0.22}, "r2SCAN": {"vacuum_step_hafnia_less_silica_eV": -0.161, "slab_gap_eV": 1.028, "highest_filled_state_shares": {"O": 0.96, "Si": 0.0, "Hf": 0.04, "Ce": 0.0}, "lowest_empty_state_shares": {"O": 0.03, "Si": 0.0, "Hf": 0.0, "Ce": 0.96}, "threshold_shift_V": -0.808, "largest_force_left_eV_per_angstrom": 0.098, "dopants": {"Ce": {"effective_coordination_number": 4.71, "oxygen_bond_angstrom": 2.213, "share_of_its_oxygens_on_Si": 0.39, "share_of_its_oxygens_on_Hf": 0.75}}, "Si_O_Si_bridges": 38, "oxygens_on_one_Si": 20, "O_O_bonds": 0}, "structure_from_the_learned_potentials": {"cell_angstrom": [10.5, 10.5, 30.0], "elements": "O O O Si O O Si O O Si Si Si O O Si Si O Si O Si O Si Si Si O O Si O Si O O O Si Si O O Si O O Si O O Si O O O O O O O O O O Si O Si Si O O Si O O O O O O O O Si O O O O Hf Hf O O O O O O O O Hf Hf O O Hf O O O Hf O O O O Hf Hf O O O O Hf O Hf O O O Hf O Hf Hf O O O O O Hf Hf Hf O O O Hf Hf O O Hf O Hf O O O Hf O Hf O O O O Hf O Hf O O Ce O O Ce O O O O Ce Ce O Ce Ce O O O O O Ce Ce O O O", "tags": "011011110011110001000010000011011101011110111101000011001110011110001010212112212221211212111111112222111222212212111221122122111222221121122211111111111111111111111111", "positions_angstrom": [[9.99, 1.163, 5.465], [5.91, 0.74, 10.833], [9.616, 5.507, 11.507], [6.334, 0.602, 7.255], [10.13, 8.336, 9.442], [9.311, 8.112, 11.947], [9.411, 4.005, 11.0], [2.724, 9.858, 9.295], [8.33, 4.993, 7.958], [7.31, 4.896, 9.222], [1.003, 2.985, 8.916], [5.78, 7.501, 9.763], [8.595, 10.23, 10.565], [1.847, 1.875, 9.668], [10.016, 8.405, 7.846], [2.273, 7.023, 7.075], [2.165, 5.665, 6.177], [9.368, 6.619, 12.649], [5.89, 4.426, 8.541], [10.462, 2.546, 6.254], [2.137, 4.033, 8.246], [7.879, 7.685, 6.032], [3.619, 3.989, 11.832], [8.198, 4.75, 6.341], [9.816, 9.944, 7.345], [5.176, 10.099, 6.703], [4.969, 8.501, 6.925], [7.59, 0.715, 6.236], [4.511, 10.042, 15.915], [6.986, 6.421, 9.644], [8.616, 7.689, 7.469], [4.179, 2.837, 10.788], [9.3, 1.844, 13.364], [9.804, 9.164, 10.809], [2.608, 6.528, 8.6], [7.884, 3.961, 10.379], [9.007, 10.452, 6.02], [4.836, 4.834, 12.484], [4.08, 0.47, 14.615], [7.006, 10.216, 10.225], [6.493, 8.71, 10.542], [3.49, 7.952, 6.48], [7.833, 1.943, 15.878], [0.031, 6.461, 13.75], [0.026, 3.797, 9.883], [3.015, 6.325, 16.724], [8.546, 9.016, 5.268], [8.692, 0.388, 13.167], [6.987, 0.029, 8.62], [0.841, 7.789, 7.124], [8.214, 6.169, 5.498], [1.482, 3.083, 5.894], [4.574, 6.737, 10.472], [2.537, 7.825, 17.035], [6.249, 7.796, 6.187], [5.566, 3.624, 7.142], [2.988, 6.521, 10.22], [7.92, 6.493, 13.388], [0.71, 9.867, 11.206], [2.477, 4.132, 6.662], [10.492, 2.224, 7.837], [4.732, 0.467, 17.223], [2.606, 3.954, 18.99], [3.283, 10.443, 11.634], [3.442, 8.886, 16.254], [5.664, 2.043, 7.455], [4.088, 3.887, 6.514], [4.992, 8.235, 8.514], [2.24, 9.447, 10.804], [6.736, 4.058, 6.094], [2.687, 5.094, 10.986], [9.41, 3.754, 5.911], [3.516, 0.538, 22.718], [6.395, 7.667, 20.472], [2.104, 5.795, 23.203], [2.939, 3.005, 12.969], [2.242, 0.619, 19.084], [8.725, 2.297, 24.683], [8.727, 9.292, 24.684], [0.87, 2.917, 17.618], [0.989, 0.546, 22.918], [6.24, 4.047, 22.918], [0.667, 9.296, 24.73], [2.16, 4.544, 16.998], [10.02, 0.545, 24.31], [6.498, 2.663, 16.408], [2.293, 7.815, 10.946], [2.105, 9.295, 23.203], [4.824, 6.39, 20.308], [8.726, 5.797, 24.685], [5.846, 2.449, 13.324], [4.895, 2.417, 17.612], [7.646, 2.304, 21.016], [9.094, 2.161, 16.848], [10.168, 1.062, 19.744], [5.928, 9.223, 15.79], [3.2, 7.573, 20.567], [8.374, 4.113, 20.599], [8.768, 7.54, 22.726], [3.475, 9.293, 24.676], [8.768, 0.541, 22.727], [0.666, 2.296, 24.731], [8.384, 0.366, 20.443], [2.167, 9.323, 21.062], [9.593, 3.967, 17.629], [6.241, 0.548, 22.918], [3.515, 4.043, 22.72], [0.987, 4.045, 22.915], [4.768, 7.545, 24.305], [5.192, 4.352, 18.338], [7.356, 9.296, 23.211], [2.103, 2.296, 23.202], [4.702, 9.078, 20.434], [5.914, 2.296, 24.731], [2.398, 5.792, 21.083], [4.692, 1.952, 19.66], [10.154, 3.826, 19.806], [4.768, 0.544, 24.303], [10.02, 4.045, 24.309], [4.869, 0.842, 12.767], [1.008, 8.266, 16.678], [0.99, 7.545, 22.917], [6.241, 7.547, 22.92], [1.165, 2.396, 19.51], [4.768, 4.045, 24.304], [5.915, 5.795, 24.732], [7.415, 5.863, 21.068], [2.156, 2.401, 14.735], [9.647, 8.85, 14.682], [7.355, 2.296, 23.21], [3.473, 2.294, 24.673], [3.475, 5.797, 24.675], [0.668, 5.794, 24.73], [10.02, 7.544, 24.309], [6.762, 7.761, 18.56], [7.386, 9.366, 17.353], [3.517, 7.541, 22.718], [2.449, 2.252, 21.113], [1.739, 0.781, 15.958], [8.765, 4.044, 22.727], [7.356, 5.796, 23.212], [5.915, 9.298, 24.731], [3.648, 0.426, 20.517], [9.424, 9.57, 17.552], [5.969, 9.759, 13.058], [9.881, 6.812, 15.742], [7.267, 9.318, 21.178], [7.296, 0.199, 18.829], [6.612, 5.685, 17.189], [3.462, 3.008, 16.343], [1.366, 4.08, 15.232], [0.36, 5.537, 17.39], [5.752, 5.341, 15.353], [10.434, 0.019, 15.794], [6.513, 4.401, 13.688], [9.641, 9.121, 20.313], [4.036, 4.216, 20.428], [3.819, 1.165, 9.586], [2.523, 7.958, 18.692], [8.282, 2.638, 14.434], [0.271, 1.701, 14.057], [9.398, 2.867, 12.116], [7.851, 0.316, 15.741], [7.602, 9.05, 13.988], [0.609, 9.485, 19.131], [7.904, 7.6, 16.229], [8.527, 4.98, 16.195], [7.906, 4.451, 18.684]]}, "structure_after_r2SCAN": {"cell_angstrom": [10.5, 10.5, 30.0], "elements": "O O O Si O O Si O O Si Si Si O O Si Si O Si O Si O Si Si Si O O Si O Si O O O Si Si O O Si O O Si O O Si O O O O O O O O O O Si O Si Si O O Si O O O O O O O O Si O O O O Hf Hf O O O O O O O O Hf Hf O O Hf O O O Hf O O O O Hf Hf O O O O Hf O Hf O O O Hf O Hf Hf O O O O O Hf Hf Hf O O O Hf Hf O O Hf O Hf O O O Hf O Hf O O O O Hf O Hf O O Ce O O Ce O O O O Ce Ce O Ce Ce O O O O O Ce Ce O O O", "tags": "011011110011110001000010000011011101011110111101000011001110011110001010212112212221211212111111112222111222212212111221122122111222221121122211111111111111111111111111", "positions_angstrom": [[9.99, 1.163, 5.465], [5.871, 0.827, 10.783], [9.429, 5.604, 11.525], [6.334, 0.602, 7.255], [10.1, 8.396, 9.449], [9.243, 8.208, 11.95], [9.397, 4.105, 10.984], [2.716, 9.936, 9.338], [8.33, 4.993, 7.958], [7.31, 4.896, 9.222], [0.961, 3.044, 8.932], [5.792, 7.526, 9.771], [8.553, 10.307, 10.626], [1.803, 1.986, 9.77], [10.016, 8.405, 7.846], [2.273, 7.023, 7.075], [2.165, 5.665, 6.177], [9.279, 6.735, 12.678], [5.89, 4.426, 8.541], [10.462, 2.546, 6.254], [2.137, 4.033, 8.246], [7.879, 7.685, 6.032], [3.672, 4.125, 11.991], [8.198, 4.75, 6.341], [9.816, 9.944, 7.345], [5.176, 10.099, 6.703], [4.969, 8.501, 6.925], [7.59, 0.715, 6.236], [4.668, 10.471, 16.041], [6.985, 6.429, 9.646], [8.616, 7.689, 7.469], [4.198, 2.809, 11.11], [9.457, 2.133, 13.456], [9.773, 9.23, 10.814], [2.608, 6.528, 8.6], [7.89, 3.932, 10.349], [9.007, 10.452, 6.02], [4.88, 5.004, 12.605], [4.148, 0.8, 14.707], [6.969, 10.268, 10.236], [6.463, 8.757, 10.558], [3.49, 7.952, 6.48], [7.993, 2.382, 15.948], [0.001, 6.575, 13.704], [0.001, 3.957, 9.831], [3.124, 6.827, 16.963], [8.546, 9.016, 5.268], [8.898, 0.648, 13.332], [6.987, 0.029, 8.62], [0.841, 7.789, 7.124], [8.214, 6.169, 5.498], [1.482, 3.083, 5.894], [4.583, 6.765, 10.474], [2.582, 8.324, 17.181], [6.249, 7.796, 6.187], [5.566, 3.624, 7.142], [2.999, 6.555, 10.226], [7.884, 6.676, 13.511], [0.694, 9.9, 11.226], [2.477, 4.132, 6.662], [10.492, 2.224, 7.837], [5.035, 0.953, 17.272], [2.655, 4.628, 19.173], [3.259, 10.514, 11.678], [3.589, 9.39, 16.541], [5.664, 2.043, 7.455], [4.088, 3.887, 6.514], [4.992, 8.235, 8.514], [2.237, 9.499, 10.848], [6.736, 4.058, 6.094], [2.737, 5.128, 11.026], [9.41, 3.754, 5.911], [3.588, 1.237, 22.871], [6.443, 8.348, 20.639], [2.176, 6.494, 23.356], [3.012, 3.227, 13.201], [2.317, 1.289, 19.262], [8.797, 2.995, 24.836], [8.799, 9.991, 24.837], [0.961, 3.46, 17.79], [1.061, 1.244, 23.071], [6.312, 4.745, 23.071], [0.739, 9.995, 24.883], [2.28, 5.027, 17.149], [10.093, 1.243, 24.463], [6.609, 3.127, 16.339], [2.31, 7.862, 10.944], [2.177, 9.994, 23.356], [4.867, 7.062, 20.355], [8.798, 6.495, 24.838], [5.965, 2.65, 13.404], [5.101, 2.912, 17.736], [7.71, 3.005, 21.16], [9.159, 2.695, 16.988], [10.228, 1.757, 19.906], [6.055, 9.603, 15.858], [3.236, 8.245, 20.695], [8.457, 4.805, 20.762], [8.84, 8.238, 22.879], [3.547, 9.992, 24.829], [8.841, 1.239, 22.88], [0.738, 2.995, 24.884], [8.442, 1.053, 20.593], [2.224, 9.997, 21.2], [9.638, 4.464, 17.798], [6.313, 1.246, 23.071], [3.587, 4.741, 22.873], [1.059, 4.744, 23.068], [4.84, 8.244, 24.458], [5.299, 4.866, 18.428], [7.428, 9.995, 23.364], [2.175, 2.995, 23.356], [4.743, 9.726, 20.578], [5.986, 2.994, 24.884], [2.488, 6.462, 21.232], [4.798, 2.514, 19.758], [10.225, 4.466, 19.965], [4.84, 1.243, 24.456], [10.093, 4.743, 24.462], [4.86, 1.174, 12.819], [1.125, 8.636, 16.522], [1.062, 8.243, 23.07], [6.314, 8.245, 23.073], [1.256, 3.066, 19.701], [4.84, 4.744, 24.457], [5.987, 6.494, 24.885], [7.45, 6.544, 21.21], [2.216, 2.778, 14.997], [9.677, 9.028, 14.668], [7.427, 2.995, 23.363], [3.545, 2.992, 24.827], [3.547, 6.495, 24.828], [0.74, 6.493, 24.883], [10.092, 8.243, 24.462], [6.865, 8.399, 18.734], [7.551, 9.928, 17.486], [3.589, 8.24, 22.872], [2.579, 2.945, 21.267], [1.748, 1.158, 16.209], [8.838, 4.742, 22.88], [7.428, 6.495, 23.365], [5.987, 9.996, 24.884], [3.719, 1.084, 20.695], [9.58, 10.063, 17.608], [6.047, 10.118, 13.065], [9.981, 7.067, 15.72], [7.296, 10.022, 21.316], [7.482, 0.835, 18.894], [6.706, 6.34, 17.355], [3.562, 3.416, 16.574], [1.519, 4.528, 15.367], [0.438, 5.994, 17.442], [5.764, 5.785, 15.558], [10.596, 0.184, 15.709], [6.468, 4.652, 13.996], [9.695, 9.848, 20.482], [4.125, 4.901, 20.567], [3.766, 1.244, 9.695], [2.433, 8.559, 18.824], [8.45, 3.002, 14.466], [0.419, 2.063, 14.177], [9.557, 2.976, 12.09], [7.982, 0.754, 15.834], [7.619, 9.386, 14.075], [0.668, 10.216, 19.283], [8.024, 8.023, 16.434], [8.561, 5.418, 16.328], [7.97, 5.079, 18.842]]}, "run_times": ["melt and quench of 2 cells with the learned potential PET-MAD, 64 runs (168 atoms): 2,114 to 5,692 s each on 4 vCPUs (AMD EPYC, Intel Xeon).", "r²SCAN relaxation, 128 runs (168 atoms): 595 to 18,327 s each on 16 vCPUs (AMD EPYC, Intel Xeon).", "HSE06 single point, 4 runs (168 atoms): 548 to 1,435 s each on 16 vCPUs (AMD EPYC, Intel Xeon)."]}